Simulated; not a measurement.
{"formula": "V3Mo3B4", "space_group": "Amm2", "property": "orbital make-up of the electronic states", "method": {"name": "r²SCAN, with Löwdin's projections of the states", "program": "our DFT code", "known_error": "In our tests on 61 crystals, our DFT code and VASP agreed within 0.05 eV on a centre and 1 point on a share nine times in ten, but another choice of orbitals often changes a share by 10 to 60% of itself, and typically moves a centre by 0.1 eV, or by 0.3 for an early metal's d and 0.7 for a metal's p."}, "notes": ["Our DFT code projects the states on free atoms' orbitals, made orthogonal by Löwdin's method, and our own script averages over energy, so counts and shares are approximate.", "A shell's centre is the mean energy of the middle 80% of its filled states, over all its element's atoms, and its marks are the means around their 10% and 90% points. Its count includes its share of the bonds, so a formally empty shell has one too.", "Energies are from the Fermi level, and states are counted down to −17 eV. A shell may have gaps between its marks, so its centre is a mean and needn't be a level. Weight in a distant band can pull a mark far out, and the centre too.", "Densities of states are of both spins, and are converged to about 5%, except beside narrow peaks and in dips. Those at the Fermi level are averaged over about 0.1 eV, so beside a steep edge they take in its tail.", "The rest of the states lies in shells that aren't named, such as most elements' outer s, or in no orbital, as between the atoms. Most metals' empty p shells aren't projected on, so their neighbours' counts and shares take in part of that weight."], "values": {"filled_shells": {"V 3d": {"electrons_per_atom": 3.8, "centre_eV": -2.48, "lower_mark_eV": -5.3, "upper_mark_eV": -0.7}, "Mo 4d": {"electrons_per_atom": 5.2, "centre_eV": -3.63, "lower_mark_eV": -7.1, "upper_mark_eV": -1.3}, "B 2p": {"electrons_per_atom": 2.6, "centre_eV": -4.45, "lower_mark_eV": -7.8, "upper_mark_eV": -2.3}}, "states_at_the_fermi_level_per_eV_per_atom": 0.47, "mean_states_per_eV_per_atom_in_ranges_from_the_fermi_level": {"−1.5 to 0 eV": 0.34, "−0.3 to 0 eV": 0.35, "0 to 0.3 eV": 0.5, "0 to 1.5 eV": 0.64}, "shares_at_the_fermi_level_percent": {"V 3d": 61, "Mo 4d": 30, "B 2p": 7, "the rest": 3}, "states_at_the_fermi_level_per_eV_per_atom_of_its_element": {"V 3d": 0.95, "Mo 4d": 0.46, "B 2p": 0.08}}, "structure": {"cell": {"a": 3.096, "b": 8.244, "c": 8.263}, "sites": [["V", "2a", 0, 0, 0], ["V", "4e", 0.5, 0.2477, 0.0721], ["Mo", "2a", 0, 0, 0.6452], ["Mo", "4d", 0, 0.1789, 0.3217], ["B", "2b", 0.5, 0, 0.2052], ["B", "2b", 0.5, 0, 0.4343], ["B", "4e", 0.5, 0.1101, 0.8271]], "relaxed_in": "r²SCAN", "starting_structure": "a calculated one from the Alexandria database"}, "ground_state": {"method": "r²SCAN", "program": "our DFT code", "energy_above_hull_meV_per_atom": 0, "magnetic_order": "none"}, "notes_on_the_results": {"notes": ["Within 1.5 eV of the Fermi level the density of states, per eV and atom and averaged over about 0.1 eV, is highest (0.85) at +1.10 eV. Within 1.5 eV of the Fermi level it is lowest (0.26) at −0.40 eV."]}, "run_times": {"this_property": ["Our DFT code, r²SCAN single point with density of states (10 atoms, 396 k-points, 2,541-point k-mesh for the density of states): 37 s on 16 vCPUs (AMD EPYC)."]}}